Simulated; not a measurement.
{"formula": "AgPd3Se6", "space_group": "P2_1/m", "property": "orbital make-up of the electronic states", "method": {"name": "r²SCAN, with Löwdin's projections of the states", "program": "our DFT code", "known_error": "In our tests on 61 crystals, our DFT code and VASP agreed within 0.05 eV on a centre and 1 point on a share nine times in ten, but another choice of orbitals often changes a share by 10 to 60% of itself, and typically moves a centre by 0.1 eV, or by 0.3 for an early metal's d and 0.7 for a metal's p."}, "notes": ["Our DFT code projects the states on free atoms' orbitals, made orthogonal by Löwdin's method, and our own script averages over energy, so counts and shares are approximate.", "A shell's centre is the mean energy of the middle 80% of its filled states, over all its element's atoms, and its marks are the means around their 10% and 90% points. Its count includes its share of the bonds, so a formally empty shell has one too.", "Energies are from the Fermi level, and states are counted down to −12 eV, or −17 for Se 4p. A shell may have gaps between its marks, so its centre is a mean and needn't be a level. Weight in a distant band can pull a mark far out, and the centre too.", "Densities of states are of both spins, and are converged to about 5%, except beside narrow peaks and in dips. Those at the Fermi level are averaged over about 0.1 eV, so beside a steep edge they take in its tail.", "The rest of the states lies in shells that aren't named, such as most elements' outer s, or in no orbital, as between the atoms. Most metals' empty p shells aren't projected on, so their neighbours' counts and shares take in part of that weight.", "These states are calculated without spin–orbit coupling, which would split Se 4p.", "The remaining notes are on the crystal's structure and ground state.", "r²SCAN puts Cu's and Ag's filled d levels too high, so such a compound's gap is typically 0.6 to 1.1 eV too narrow, and can close."], "caution": "The crystal's structure or ground state is in some doubt; see the notes after the results.", "structure": {"cell": {"a": 11.011, "b": 3.677, "c": 11.09, "beta": 95.87}, "sites": [["Ag", "2e", 0.1538, 0.25, 0.4873], ["Pd", "2e", 0.1066, 0.25, 0.2302], ["Pd", "2e", 0.3623, 0.25, 0.9096], ["Pd", "2e", 0.5313, 0.25, 0.3653], ["Se", "2e", -0.0132, 0.25, 0.6609], ["Se", "2e", 0.3236, 0.25, 0.6726], ["Se", "2e", 0.4893, 0.25, 0.1262], ["Se", "2e", 0.6111, 0.25, 0.5877], ["Se", "2e", 0.789, 0.25, 0.0603], ["Se", "2e", 0.775, 0.25, 0.843]], "relaxed_in": "r²SCAN", "starting_structure": "a calculated one from the Alexandria database"}, "values": {"filled_shells": {"Ag 4d": {"electrons_per_atom": 9.8, "centre_eV": -3.65, "lower_mark_eV": -4.7, "upper_mark_eV": -2.2}, "Pd 4d": {"electrons_per_atom": 8.8, "centre_eV": -3.37, "lower_mark_eV": -5.4, "upper_mark_eV": -1.5}, "Se 4p": {"electrons_per_atom": 4.3, "centre_eV": -3.35, "lower_mark_eV": -5.8, "upper_mark_eV": -0.7}}, "states_at_the_fermi_level_per_eV_per_atom": 0.25, "mean_states_per_eV_per_atom_in_ranges_from_the_fermi_level": {"−1.5 to 0 eV": 0.63, "−0.3 to 0 eV": 0.42, "0 to 0.3 eV": 0.18, "0 to 1.5 eV": 0.46}, "shares_at_the_fermi_level_percent": {"Se 4p": 63, "Pd 4d": 26, "Ag 4d": 3, "the rest": 8}, "states_at_the_fermi_level_per_eV_per_atom_of_its_element": {"Ag 4d": 0.071, "Pd 4d": 0.22, "Se 4p": 0.26}}, "ground_state": {"method": "r²SCAN", "program": "our DFT code", "energy_above_hull_meV_per_atom": 62, "magnetic_order": "none"}, "notes_on_the_results": {"notes": ["Within 1.5 eV of the Fermi level the density of states, per eV and atom and averaged over about 0.1 eV, is highest (0.98) at the lower end of that range. Within 1.5 eV of the Fermi level it is lowest (0.16) at +0.30 eV.", "The remaining notes are on the crystal's structure and ground state.", "The crystal's relaxation moved far from the starting structure."]}, "run_times": {"this_property": ["Our DFT code, r²SCAN single point with density of states (20 atoms, 160 k-points, 648-point k-mesh for the density of states): 2.8 min on 16 vCPUs (Intel Xeon)."]}}